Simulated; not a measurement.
{"formula": "Ag2Te", "space_group": "P42_12", "property": "optical response and colour of a metal", "method": {"name": "r²SCAN+rVV10", "program": "dft", "known_error": "In our tests on 21 metals, its reflectance near 633 nm missed the measured one by 4 percentage points in the median, but by 19 to 28 in copper, TiN and AuAl₂, and in an earlier test by 38 in VN."}, "notes": ["The spectrum is that of independent particles, without local fields or spin–orbit coupling. The free electrons' damping isn't calculated, but taken as 0.1 eV. The transitions between bands are smeared by 0.1 eV, and their lifetimes, which would smooth peaks and dips, are left out.", "A reflectance is a flat surface's at normal incidence, and the colour is that of its mirror reflection in daylight. They and ε are means over polarisations. The film is free-standing and has that mean ε, and the sunlight is AM1.5G. The sphere is far smaller than the wavelength, and a value for a range is a mean over photon energy.", "r²SCAN+rVV10 puts the filled d bands of Ag too high, so any transitions from them begin too low, in a true metal by some tenths of an eV. Local fields would change ε most for light polarised perpendicular to its layers.", "The remaining notes are on the crystal's structure and ground state.", "r²SCAN+rVV10 puts Cu's and Ag's filled d levels too high, so such a compound's gap is typically 0.6 to 1.1 eV too narrow, and can close."], "caution": "Some of these results are doubtful; see the notes after them.", "structure": {"cell": {"a": 5.644, "c": 4.764}, "sites": [["Ag", "4e", 0.1841, 0.1841, 0], ["Te", "2c", 0, 0.5, 0.3732]], "relaxed_in": "r²SCAN+rVV10", "starting_structure": "a guess, made by putting other elements into another crystal's structure, and relaxing or resizing it with learned potentials"}, "values": {"unscreened_plasma_energy_of_free_electrons_eV": null, "polarisation_of_plasmon_and_onset": "none, as they are those of the mean ε", "lowest_plasmon_eV": null, "interband_onset_eV": null, "reflectance_percent": {"450 nm": 50, "550 nm": 42, "633 nm": 38, "650 nm": 37}, "permittivity_at_633_nm": {"ε1": 15, "ε2": 5.8}, "interband_ε2": {"0.5 eV": 3.2, "0.75 eV": 3.7, "1 eV": 3.8, "1.25 eV": 4.1, "1.5 eV": 5.4, "2 eV": 6.0, "3 eV": 21, "5 eV": 6.4}, "colour_CIELAB": {"L*": 71, "a*": -1, "b*": -8, "C*": 8}, "sunlight_absorbed_by_an_opaque_piece_percent": 61, "daylight_through_a_10_nm_film_percent": 34, "width_of_hyperbolic_range_eV": 0.0, "absorption_of_a_small_sphere_in_water_um2_per_um3": {"400 to 700 nm": 7.2, "700 to 1350 nm": 1.9}, "mean_interband_ε2_from_800_to_2500_nm": 4.0}, "ground_state": {"method": "r²SCAN+rVV10", "program": "dft", "energy_above_hull_meV_per_atom": 46, "magnetic_order": "none"}, "notes_on_the_results": {"notes": ["In this method it is a semimetal, whose few free carriers depend on how the Fermi level is smeared. Their plasma energy comes out about 0.5 eV (0.6 across c and 0.2 along c), which is too rough to count as a value, and the plasmon gets none either.", "Up to 8 eV, the mean ε₂ of the transitions between bands has a local peak of 21 at 3.0 eV. It is already over 1 at 0.3 eV, the lowest energy that is looked at, so no onset is given.", "The absorption of a small sphere of it in water has no strong, clear peak between 0.5 and 5 eV, but rises to 74 μm² per μm³ by 5 eV. The sphere's plasmon needs ε₁ near −3.5 and a small ε₂.", "From 3.37 eV to 4.39 eV, ε₁ is negative for one polarisation and positive for another, and that is the widest of several such stretches. But to count as hyperbolic it has to be larger in size than ε₂ in both, and no such range is 0.05 eV wide. Within that stretch it comes nearest at 3.92 eV, where ε is 1.7 + 8.6i across c and −3.7 + 11i along c.", "The remaining notes are on the crystal's structure and ground state.", "The crystal's relaxation began in space group P2_1 with 6 atoms in the primitive cell, and ended within 0.03 Å of the higher symmetry of space group P42_12.", "The crystal lies 46 meV per atom above another structure of this formula, a measured one (COD 2001429) in space group P2_1/c."]}, "run_times": {"this_property": ["r²SCAN+rVV10 single point with independent-particle optics (6 atoms, 384 k-points, 96-point k-mesh for the optics, 98 bands, k·p interpolation between the k-points): 1.7 min on 4 vCPUs (Intel Xeon)."]}}